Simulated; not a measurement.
{"formula": "Al2TeS2", "space_group": "I4_1md", "property": "Seebeck coefficient against doping and temperature", "of": {"carriers": "holes"}, "method": {"name": "Boltzmann equation at a constant relaxation time, on r²SCAN's bands with spin–orbit coupling and without rVV10", "program": "The DFT code and BoltzTraP2 26.3.1", "known_error": "In our only tests with gaps over 1 eV in r²SCAN, on three oxides and TiCoSb, whose gaps reach 2.2 eV, it fell short of all 14 measured coefficients, typically by a third."}, "notes": ["BoltzTraP2 interpolated the bands from 171 k-points that symmetry leaves distinct, and misses further points near the edges by about 1 meV.", "Each mass is that of one parabolic band with as many holes and the same conductivity or Seebeck coefficient.", "The values without an axis are for grains of all orientations side by side.", "While one sign of carrier conducts, the coefficient depends on how the relaxation time changes with energy, and not on its length. The second set of values has scattering in proportion to the density of states, which in doped crystals missed measurements by more, nearly always falling short, and sometimes had the wrong sign.", "Doping only moves the Fermi level in the static crystal's bands, which is crude at 10²¹ per cm³. Phonon drag and polarons are left out, and whether the crystal can be so doped or so heated isn't calculated.", "The remaining notes are on the crystal's structure and ground state.", "The gap in r²SCAN+rVV10 is typically 20 to 30% too narrow, by our tests."], "caution": "Some of these results are doubtful; see the notes after them.", "values": {"net_doping_per_cm3": [1e+18, 1e+19, 1e+20, 1e+21], "seebeck_coefficient_microvolt_per_K": {"300 K": [708, 510, 312, 115], "600 K": [766, 568, 369, 172], "900 K": [800, 602, 403, 206]}, "seebeck_coefficient_with_scattering_by_density_of_states_microvolt_per_K": {"300 K": [689, 490, 292, 87], "600 K": [748, 549, 351, 156], "900 K": [793, 595, 397, 203]}, "seebeck_coefficient_by_axis_microvolt_per_K": {"a": {"300 K": [706, 508, 309, 111], "600 K": [760, 562, 363, 166], "900 K": [794, 595, 397, 199]}, "c": {"300 K": [752, 554, 357, 177], "600 K": [826, 628, 430, 232], "900 K": [850, 651, 453, 252]}}, "conductivity_over_relaxation_time_1e18_per_ohm_m_s": {"300 K": [0.0098, 0.098, 0.97, 8.3], "600 K": [0.0067, 0.067, 0.66, 5.8], "900 K": [0.0051, 0.051, 0.51, 4.7]}, "conductivity_over_relaxation_time_by_axis_1e18_per_ohm_m_s": {"a": {"300 K": [0.014, 0.14, 1.4, 12], "600 K": [0.0092, 0.092, 0.9, 7.9], "900 K": [0.0068, 0.068, 0.68, 6.1]}, "c": {"300 K": [0.0016, 0.016, 0.16, 1.7], "600 K": [0.0018, 0.018, 0.18, 1.8], "900 K": [0.0018, 0.018, 0.18, 1.8]}}, "fermi_level_below_the_valence_band_top_eV": {"300 K": [-0.16, -0.1, -0.04, 0.03], "600 K": [-0.38, -0.26, -0.14, 0.0], "900 K": [-0.6, -0.42, -0.24, -0.05]}, "conductivity_mass_in_electron_masses": {"300 K": [2.9, 2.9, 2.9, 3.4], "600 K": [4.2, 4.2, 4.3, 4.8], "900 K": [5.5, 5.5, 5.5, 6.0]}, "seebeck_mass_in_electron_masses": {"300 K": [5.3, 5.3, 5.2, 4.3], "600 K": [4.1, 4.1, 4.1, 3.8], "900 K": [3.6, 3.6, 3.6, 3.4]}, "highest_power_factor_over_relaxation_time_1e10_W_per_m_K2_s": {"300 K": 14, "600 K": 18, "900 K": 20}, "doping_at_that_power_factor_per_cm3": {"300 K": 4e+20, "600 K": 8e+20, "900 K": 1e+21}, "seebeck_coefficient_at_that_power_factor_microvolt_per_K": {"300 K": 186, "600 K": 192, "900 K": 206}, "gap_of_these_bands_eV": 3.05}, "structure": {"cell": {"a": 7.061, "c": 10.098}, "sites": [["Al", "8b", 0, 0.2178, 0], ["Te", "4a", 0, 0, 0.5903], ["S", "8b", 0, 0.2592, 0.2234]], "relaxed_in": "r²SCAN+rVV10", "starting_structure": "a calculated one, made by putting other elements into a structure from the Materials Project or the Crystallography Open Database and relaxing it with the learned potential PET-OMat"}, "ground_state": {"method": "r²SCAN+rVV10", "program": "dft", "energy_above_hull_meV_per_atom": 0, "magnetic_order": "none"}, "notes_on_the_results": {"notes": ["The bands have a gap of 3.05 eV, against a gap of 3.11 eV without spin–orbit coupling.", "Within 0.3 eV of their top, the valence bands have maxima at a point near k = (0.39, 0.33, 0) (one valley, in one spin–orbit branch), at Γ (one valley, 0.04 eV lower), at a point near k = (0.35, 0.35, 0) (4 valleys, in one spin–orbit branch, 0.07 eV lower), at the zone-boundary point k = (0.5, 0.5, 0.5) (2 valleys, in one spin–orbit branch, 0.12 eV lower) and further off at other points. Here k is in the reciprocal axes of the conventional cell. Valleys with a barrier of under 15 meV between them count as one. Where the coupling parts the spins, a valley that is named for a point may lie beside it.", "The highest power factor is sought among the dopings of 10¹⁷ to 10²¹ per cm³ that give the coefficient the carriers' own sign, and leave the Fermi level within 0.5 eV of the gap. At 900 K it is still rising at one of those limits."]}, "run_times": {"this_property": ["r²SCAN single point, 2 runs (10 atoms): 10 s (75 k-points) and 13 s (144 k-points) on 4 vCPUs (AMD EPYC).", "r²SCAN single point with band energies, 3 runs (10 atoms, 75 k-points): from 13 s (bands at 17 k-points) to 17 s (bands at 36 k-points) on 4 vCPUs (AMD EPYC), summing to 47 s.", "r²SCAN+SOC single point with band energies, 3 runs (10 atoms, 75 k-points): from 11 s (bands at 22 k-points) to 30 s (bands at 99 k-points) on 16 vCPUs (AMD EPYC), summing to 57 s.", "BoltzTraP2, band interpolation and Boltzmann transport (10 atoms, 18 bands, 171 irreducible k-points): 8 s on 4 vCPUs (AMD EPYC).", "BoltzTraP2, band interpolation and search for valleys (10 atoms, 18 bands, 171 irreducible k-points): 3 s on 4 vCPUs (AMD EPYC).", "Together these used 21 vCPU-minutes."]}}